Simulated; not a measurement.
{"formula": "FeBr2", "space_group": "C2/m", "property": "the electronic and static permittivities, Born charges and optical vibrations at Γ", "method": {"name": "the dielectric response, starting from the crystal as relaxed in r²SCAN+U+rVV10 (U = 2.5 eV on Fe)", "program": "our DFT code", "run_in": "r²SCAN+U+rVV10, with HSE06's ε∞", "as_run": ["Our DFT code calculated the vibrations at Γ and the Born charges in r²SCAN+U+rVV10, from the forces and the Berry phases with atoms moved, for the relaxed crystal, in its magnetic order. Perturbation theory here doesn't take that functional with spin, so the electronic permittivity is HSE06's, on the same structure. In our tests HSE06's electronic permittivity was 5% below the measured one in MnO, and 7 to 25% below PBEsol+U's in four oxides."], "by_quantity": ["birefringence: HSE06, on the structure from r²SCAN+U+rVV10, of the electrons alone, at long wavelengths; in size", "electronic permittivity: HSE06, on the structure from r²SCAN+U+rVV10", "refractive index: HSE06, on the structure from r²SCAN+U+rVV10, of the electrons alone, at long wavelengths"], "in_general": "Perturbation theory gives the electronic permittivity and, except in most magnets, the Born charges. Where it can't take the ground state's functional, another stands in. Harmonic vibrations give the ions' part. Against measurements, r²SCAN's electronic permittivity was typically 5% off (HSE06's 2%), at worst 31% high or 66% low, and the top frequency 3%. Across 120 crystals, r²SCAN's static permittivity was typically 4% off below 20, and 21% above. Our DFT code gives the electrons' response and force constants. A repeat uses VASP. Our own scripts take slopes where runs give only forces or Berry phases, impose symmetry and sum rules, find the modes, and apply Gonze and Lee's formulas."}, "values": {"electronic_permittivity": "3.93 (in HSE06, on the structure from r²SCAN+U+rVV10)", "static_permittivity": 6.9, "refractive_index": "1.981 (in HSE06, on the structure from r²SCAN+U+rVV10)", "birefringence": "0.225 (in HSE06, on the structure from r²SCAN+U+rVV10)", "lowest_optical_vibration_at_Γ_in_cm⁻¹": "61 (in r²SCAN+U+rVV10)", "highest_vibration_at_Γ_without_the_longitudinal_shift_in_cm⁻¹": "220 (in r²SCAN+U+rVV10)", "highest_vibration_at_Γ_with_the_longitudinal_shift_in_cm⁻¹": 241}, "structure": {"cell": {"a": 6.597, "b": 3.729, "c": 6.22, "beta": 90.11}, "sites": [["Fe", "2a", 0, 0, 0], ["Br", "4i", 0.3339, 0, 0.7597]], "relaxed_in": "r²SCAN+U+rVV10 (U = 2.5 eV on Fe)", "starting_structure": "a measured one from the Crystallography Open Database"}, "notes_on_the_results": {"notes": ["Our DFT code calculated the vibrations at Γ and the Born charges in r²SCAN+U+rVV10, from the forces and the Berry phases with atoms moved, for the relaxed crystal, in its magnetic order. Perturbation theory here doesn't take that functional with spin, so the electronic permittivity is HSE06's, on the same structure. In our tests HSE06's electronic permittivity was 5% below the measured one in MnO, and 7 to 25% below PBEsol+U's in four oxides.", "Electronic permittivity ε∞, with the ions held: 4.27 along b, and from 3.39 to 4.12 in the plane of a and c, with a mean of 3.93. Well below the gap and above the vibrations, the mean gives a refractive index of 1.981, and the birefringence is 0.225. Light that passes straight through the layers has indices of 2.029 and 2.067, which differ by 0.038.", "Born charges in e, as means over directions: Fe +2.14 (principal values +1.36, +2.38 and +2.68), Br −1.07 (principal values −1.34, −1.19 and −0.68).", "Static permittivity, with the ions free and the cell held: 9.01 along b, and from 4.00 to 7.71 in the plane of a and c, with a mean of 6.91. For a field straight across the layers it is 4.00. Of the 2.98 that the ions add to the mean, 1.58 comes from the vibration at 153 cm⁻¹ (kinetic energy 74% Fe and 26% Br) and 1.18 from that at 155 cm⁻¹ (74% Fe and 26% Br). The polar vibrations' mean frequency, weighted by what each adds and taken over inverse squares, is 157 cm⁻¹.", "Optical vibrations at Γ, without the longitudinal shift, in cm⁻¹: 61, 98, 153*, 155*, 159, 220*. Those marked * are infrared-active. The lowest one's kinetic energy is 100% Br, and the highest one's 74% Fe and 26% Br. With the field that a long polar wave brings, the highest frequency in any direction is 241 cm⁻¹.", "For comparison, the crystal was relaxed again and calculated wholly in PBEsol, with a U of 3.5 eV on Fe, without dispersion forces. Its volume there is 3.6% larger. That gives a mean electronic permittivity of 4.13 and a static one of 6.93, with the lowest vibration at 54 cm⁻¹."]}, "run_times": {"this_calculation": ["Our DFT code, r²SCAN+U+rVV10 finite-difference Γ-point phonons with their ground state (6 atoms, 98 k-points, spin-polarised): 3.9 min on 16 vCPUs (AMD EPYC).", "Our DFT code, r²SCAN+U+rVV10 single point with Berry-phase polarisation, 4 runs (6 atoms, 192 k-points, spin-polarised): 78 s to 2.5 min each on 4 vCPUs (Intel Xeon), summing to 8.7 min.", "Our DFT code, r²SCAN+U+rVV10 single point with Berry-phase polarisation, 3 runs (6 atoms, 192 k-points, spin-polarised): 65 s to 2.8 min each on 16 vCPUs (Intel Xeon), summing to 5.5 min.", "Our DFT code, HSE06 single point (6 atoms, 30 k-points, spin-polarised): 62 s on 16 vCPUs (AMD EPYC).", "Our DFT code, HSE06 DFPT permittivity and Born charges with their ground state (6 atoms, 30 k-points, spin-polarised): 8.3 min on 16 vCPUs (AMD EPYC).", "Our DFT code, HSE06 DFPT permittivity and Born charges with their ground state (6 atoms, 128 k-points, 128-point k-mesh for the field's response in a reduced basis, 480-point k-mesh for the sum of the electric susceptibility, 48-point k-mesh for the exact exchange in that response, spin-polarised): 40 min on 32 vCPUs (AMD EPYC).", "Our DFT code, PBEsol+U single point, 7 runs (6 atoms, spin-polarised): from 2 s (30 k-points, light settings) to 26 s (240 k-points) on 4 vCPUs, summing to 54 s.", "Our DFT code, PBEsol+U search for the lowest filling of the orbitals, 3 runs (6 atoms, 16 k-points, spin-polarised, light settings): 3 to 6 s each on 4 vCPUs, summing to 13 s.", "Our DFT code, PBEsol+U single point with band energies, 2 runs (6 atoms, 240 k-points, bands at 136 k-points, spin-polarised): 10 to 12 s each on 16 vCPUs (AMD EPYC).", "Our DFT code, PBEsol+U single point with band energies, 2 runs (6 atoms, 240 k-points, bands at 33 k-points, spin-polarised): 9 s each on 4 vCPUs (AMD EPYC).", "Our DFT code, PBEsol+U DFPT permittivity and Born charges with their ground state (6 atoms, 30 k-points, spin-polarised): 27 s on 4 vCPUs (AMD EPYC).", "Our DFT code, PBEsol+U DFPT permittivity and Born charges with their ground state (6 atoms, 98 k-points, 128-point k-mesh for the field's response in a reduced basis, 576-point k-mesh for the sum of the electric susceptibility, spin-polarised): 99 s on 16 vCPUs (Intel Xeon).", "Our DFT code, PBEsol+U relaxation (6 atoms, 60 k-points, spin-polarised, 23 steps): 83 s on 4 vCPUs (AMD EPYC).", "Our DFT code, PBEsol+U relaxation (6 atoms, 240 k-points, spin-polarised, 2 steps): 10 s on 16 vCPUs (AMD EPYC).", "Our DFT code, PBEsol+U DFPT Γ-point phonons, permittivity and Born charges with their ground state (6 atoms, 98 k-points, 128-point k-mesh for the field's response in a reduced basis, 576-point k-mesh for the sum of the electric susceptibility, spin-polarised): 99 s on 16 vCPUs (AMD EPYC).", "Together these used 28 vCPU-hours."]}}